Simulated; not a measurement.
{"material": "Fm-3m LaSb(100) on Fm-3m NdTe(100)", "family": "joints between two conductors", "design": {"substrate": "NdTe", "film": "LaSb", "fit": 1}, "method": "One abrupt interface between two stoichiometric slabs in vacuum, at 0 K, with the film strained to the substrate. Indices are on the axes of each space group's standard setting. Each crystal was relaxed beforehand in r²SCAN+rVV10 in VASP. The learned potential PET-MAD ranked its faces and endings, and with D3 chose the arrangement, and but for magnetic metals and some other magnets set the film's thinning and inner displacements and each slab's far face, which DFT holds as they are. r²SCAN+rVV10 in our DFT code (PAW, 480 eV, dipole correction) relaxed up to 6 Å on each side of the interface, and the same atoms of each slab alone, for up to three pairs of endings. The values are those of the pair with the highest work of separation less the cost of its two cuts, which is the potential's less what the bare slabs gain in DFT.", "check_against_measurements": {"summary": "The works were compared with published values for 30 pairs. The 6 pairs of solid elements, whose values rest on estimated surface energies, were 0.27 J/m² off (root mean square), but the 24 of a metal on a carbide, nitride or boride, mostly measured as liquid drops and then raised by 28% (the median by which the solid metals' calculated surface energies exceed their liquids' measured surface tensions), were 1.3 J/m² too high on average, and their differences hardly beat predicting none (1.15 against 1.26 J/m²). The work functions of 41 faces, nearly all of elements, were 0.31 eV off, and 0.11 eV too low on average. Works between other compounds, and the distance, are unchecked. About a fifth of the library was added after this comparison: most of its magnets, ordered alloys and semimetals, every crystal of over 24 atoms, and those with Pr, Nd or a noble gas.", "properties": {"work of separation": {"bar": "missed, with an error in a change of 1.18 J/m², against a bar of 0.45 and 1.44 for predicting no change", "least_change_taken_as_resolved": "1.45 J/m²"}, "contact potential": {"bar": "missed, with an error in a change of 0.41 eV, against a bar of 0.30 and 0.82 for predicting no change", "least_change_taken_as_resolved": "0.45 eV"}}}, "warnings": ["The 4f electrons of Nd are held in the core, as for a trivalent atom, by pslibrary's PAW files with an added f projector that was set by agreement with VASP.", "Nothing tests how far the two crystals would react in time, or whether this interface could be grown. Other faces, endings or oxygen contents can give very different values."], "caution": "Some of these results are doubtful; see the notes after them.", "substrate": {"formula": "NdTe", "space_group": "Fm-3m", "lattice_lengths_A": [6.339, 6.339, 6.339], "face": "(100)", "cells_in_the_ending": 1, "outer_planes_before_relaxing": "NdTe, NdTe at 3.2 Å", "on_the_relaxed_bare_face": "each element's outermost atom lies at a depth of 0.0 Å for Te and 0.6 Å for Nd", "bare_work_function_eV": 3.09}, "film": {"formula": "LaSb", "space_group": "Fm-3m", "lattice_lengths_A": [6.539, 6.539, 6.539], "face": "(100)", "cells_in_the_ending": 1, "outer_planes_before_relaxing": "LaSb, LaSb at 3.3 Å", "on_the_relaxed_bare_face": "each element's outermost atom lies at a depth of 0.0 Å for Sb and 0.1 Å for La", "note": "The lattice lengths are the unstrained crystal's, and the bare levels the strained film's.", "bare_work_function_eV": 3.87}, "fit": "1 cell of LaSb(100) on 1 of NdTe(100), with [01-1] along [011], in 20.1 Å² and 16 atoms; the film is strained by −3.1% and −3.1% in the plane and +0.7% along its normal", "values": {"work_of_separation_J_per_m2": 1.37, "shortest_distance_across_A": 3.15, "contact_potential_eV": 0.77}, "standard_errors": {}, "definitions": {"work_of_separation_J_per_m2": "The energy to part the interface into two relaxed slabs, with the film still strained.", "shortest_distance_across_A": "The shortest distance between an atom of the substrate and one of the film.", "contact_potential_eV": "The film's work function less the substrate's, on the bare faces that join."}, "search": ["the learned potential PET-MAD, with D3's dispersion, relaxed 32 placings, and has a work of separation of 1.32 J/m² for this one", "NdTe ends, before relaxing and in one cell of its face, in NdTe, NdTe at 3.2 Å", "LaSb ends, before relaxing and in one cell of its face, in LaSb, LaSb at 3.3 Å", "the potential has no spin, and was given La in place of Nd"], "other_endings": [], "bonding": "shortest distance across 3.15 Å (Sb–Nd, the film's atom first); contacts within 1.17 times their covalent radii and 0.7 Å of both atoms' shortest: Sb–Nd 5.0 per nm² at 3.15 Å, La–Te 5.0 per nm² at 3.27 Å", "structure": {"cell_A": [[4.482, 0.0, 0.0], [0.0, 4.482, 0.0], [0.0, 0.0, 38.4]], "symbols": "Nd Te Nd Te Nd Te Nd Te La Sb La Sb La Sb La Sb", "substrate_atoms": 8, "positions_from_the_learned_potential_A": [[2.25, 2.24, 8.13], [0.0, 4.48, 7.68], [0.0, 4.48, 11.05], [2.24, 2.24, 11.23], [2.24, 2.25, 14.41], [4.48, 0.01, 14.34], [4.47, 0.02, 17.58], [2.23, 2.26, 17.64], [0.01, 4.48, 30.57], [2.25, 2.24, 30.72], [2.25, 2.23, 27.4], [0.0, 4.48, 27.39], [0.0, 0.0, 24.13], [2.24, 2.24, 24.14], [2.25, 2.25, 20.94], [0.0, 0.01, 20.79]], "relaxed_positions_A": [[2.25, 2.24, 8.13], [0.0, 4.48, 7.68], [0.0, 4.48, 11.05], [2.24, 2.24, 11.23], [2.24, 2.24, 14.28], [4.48, 0.0, 14.32], [4.49, 0.01, 17.52], [2.25, 2.25, 17.47], [0.0, 4.49, 30.45], [2.24, 2.25, 30.6], [2.24, 2.25, 27.28], [0.0, 4.49, 27.27], [0.0, 0.01, 24.0], [2.24, 2.25, 23.99], [2.24, 2.25, 20.74], [0.0, 0.01, 20.67]], "largest_force_eV_per_A": 0.064}, "notes_on_the_results": {"warnings": ["LaSb has few states at its Fermi level, which its faces, strain or doping can therefore move, and it's calculated without spin–orbit coupling."]}, "run_times": ["structure search with the learned potential PET-MAD and D3 (16 atoms): 54 s on 16 vCPUs (Intel Xeon).", "r²SCAN+rVV10 relaxation of a slab in our DFT code, 3 runs (8 to 16 atoms): 19 to 48 s each on 16 vCPUs (AMD EPYC).", "r²SCAN+rVV10 single point of a slab in our DFT code, 3 runs (8 to 16 atoms): 15 to 91 s each on 16 vCPUs (AMD EPYC, Intel Xeon)."]}